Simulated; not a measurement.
{"formula": "Mn3V2Si3O12", "space_group": "P-1", "property": "magnetic ground state among collinear orders", "method": {"name": "r²SCAN+U (U = 1.7 eV on Mn and 1 eV on V)", "program": "dft", "known_error": "On oxides and halides with a U in our tests, it told rightly whether a magnet has a net moment or is an antiferromagnet in 158 of 184, missed measured ordered moments by 0.3 μB on average, and gave an order to 10 of 11 that really have none. Its competing phases and elements may have used any of our builds. Put on one zero, their energies agreed within 0.13 meV per atom in nine of ten, but about one magnetic run in fifty ended in another state."}, "notes": ["The moments are spins alone, and a site's is that within a sphere whose radius is about 0.4 of its atom's shortest bond.", "A label such as Mn4 counts that element's sites, in the structure's order.", "In our tests on oxides, the gap in r²SCAN with a U missed measured ones by 0.5 eV on average, and was about as often too wide as too narrow.", "With a U, an order of the d orbitals can distort a crystal far more than it really does."], "caution": "Some of these results are doubtful; see the notes after them.", "structure": {"cell": {"a": 10.243, "b": 10.262, "c": 10.265, "alpha": 109.62, "beta": 109.26, "gamma": 109.45}, "sites": [["Mn", "2i", 0.1242, 0.374, 0.247], ["Mn", "2i", 0.1272, 0.7504, 0.3731], ["Mn", "2i", 0.2496, 0.6283, 0.8714], ["Mn", "2i", 0.2512, 0.1251, 0.3751], ["Mn", "2i", 0.3722, 0.1276, 0.7509], ["Mn", "2i", 0.3749, 0.2517, 0.1254], ["V", "1a", 0, 0, 0], ["V", "1b", 0, 0, 0.5], ["V", "1c", 0, 0.5, 0], ["V", "1d", 0.5, 0, 0], ["V", "1e", 0.5, 0.5, 0], ["V", "1f", 0.5, 0, 0.5], ["V", "1g", 0, 0.5, 0.5], ["V", "1h", 0.5, 0.5, 0.5], ["Si", "2i", 0.1254, 0.2501, 0.8752], ["Si", "2i", 0.126, 0.8753, 0.7509], ["Si", "2i", 0.2492, 0.8749, 0.1249], ["Si", "2i", 0.2497, 0.3748, 0.625], ["Si", "2i", 0.3748, 0.625, 0.2501], ["Si", "2i", 0.3749, 0.7491, 0.6246], ["O", "2i", 0.0145, 0.8941, 0.3073], ["O", "2i", 0.0147, 0.1189, 0.2078], ["O", "2i", 0.0879, 0.3946, 0.8793], ["O", "2i", 0.0887, 0.6944, 0.7119], ["O", "2i", 0.1051, 0.6924, 0.9855], ["O", "2i", 0.1059, 0.4134, 0.6205], ["O", "2i", 0.1205, 0.211, 0.0161], ["O", "2i", 0.1231, 0.9122, 0.6071], ["O", "2i", 0.1926, 0.6046, 0.4853], ["O", "2i", 0.1944, 0.5902, 0.2113], ["O", "2i", 0.2074, 0.0149, 0.1188], ["O", "2i", 0.2073, 0.1925, 0.5866], ["O", "2i", 0.2891, 0.9127, 0.3057], ["O", "2i", 0.2925, 0.38, 0.4856], ["O", "2i", 0.3057, 0.2882, 0.9098], ["O", "2i", 0.3082, 0.015, 0.8964], ["O", "2i", 0.3795, 0.4843, 0.2897], ["O", "2i", 0.38, 0.8932, 0.5865], ["O", "2i", 0.3939, 0.5135, 0.8073], ["O", "2i", 0.3937, 0.8794, 0.0869], ["O", "2i", 0.4112, 0.7883, 0.805], ["O", "2i", 0.4133, 0.6211, 0.1061], ["O", "2i", 0.4845, 0.1924, 0.6053], ["O", "2i", 0.4845, 0.2921, 0.3809]], "relaxed_in": "r²SCAN+U (U = 1.7 eV on Mn and 1 eV on V)", "starting_structure": "a calculated one from the Materials Project"}, "values": {"magnetic_order": "ferromagnetic", "kind_of_order_is_decided_in_this_method": false, "net_moment_μB_per_formula_unit": 19.0, "magnetisation_T": 1.07, "site_moments_μB": {"Mn4": 4.37, "Mn5": 4.38, "Mn3": 4.39, "Mn1": 4.39, "Mn2": 4.4, "Mn6": 4.4, "V1": 1.56, "V2": 1.56, "V5": 1.56, "V3": 1.56, "V6": 1.56, "V8": 1.56, "V7": 1.56, "V4": 1.56, "O13": 0.05, "O6": 0.03, "O17": 0.04, "O11": 0.03, "O10": 0.05, "O8": 0.04, "O4": 0.05, "O1": 0.03, "O22": 0.03, "O24": 0.03, "O2": 0.03, "O21": 0.05, "O23": 0.03, "O3": 0.03, "O15": 0.05, "O5": 0.03, "O18": 0.03, "O14": 0.03, "O7": 0.05, "O12": 0.03, "O20": 0.03}, "list_of_orders": [{"order": "parallel spins", "energy_meV_per_magnetic_atom": 0}, {"order": "spins opposed in none of the Mn3–V4 pairs at 3.28 Å, all of the Mn5–V5 pairs at 3.28 Å, none of the Mn3–V7 pairs at 3.28 Å, none of the Mn2–V6 pairs at 3.29 Å and none of the Mn1–V1 pairs at 3.30 Å", "energy_meV_per_magnetic_atom": 0.0}, {"order": "spins opposed in none of the Mn3–V4 pairs at 3.28 Å, none of the Mn5–V5 pairs at 3.28 Å, none of the Mn3–V7 pairs at 3.28 Å, all of the Mn2–V6 pairs at 3.29 Å and all of the Mn1–V1 pairs at 3.30 Å", "energy_meV_per_magnetic_atom": 0.1}, {"order": "spins opposed in all of the Mn3–V4 pairs at 3.28 Å, all of the Mn5–V5 pairs at 3.28 Å, none of the Mn3–V7 pairs at 3.28 Å, all of the Mn2–V6 pairs at 3.29 Å and all of the Mn1–V1 pairs at 3.30 Å", "energy_meV_per_magnetic_atom": 0.1}, {"order": "Mn opposed to V (spins opposed in all of the Mn3–V4 pairs at 3.28 Å, all of the Mn5–V5 pairs at 3.28 Å, all of the Mn3–V7 pairs at 3.28 Å, all of the Mn2–V6 pairs at 3.29 Å and all of the Mn1–V1 pairs at 3.30 Å)", "energy_meV_per_magnetic_atom": 4.4}]}, "ground_state": {"method": "r²SCAN+U", "program": "dft", "energy_above_hull_meV_per_atom": 14}, "notes_on_the_results": {"notes": ["By their coarse meshes of k-points, the list's energies can be several meV off.", "The crystal's structure is within 0.1 Å of space group Ia-3d.", "The crystal's relaxation began in space group Ia-3d with 80 atoms in the primitive cell, and didn't keep that symmetry.", "The magnetic order is undecided, since the lowest states are too close to rank with confidence. One of them has a net moment of 14.0 μB per formula unit, and the values are for another.", "This is the lowest state found from 88 collinear starts. The list's distances and energies, per Mn or V atom, are from rougher runs with fewer k-points, on the structure relaxed from parallel spins. In the rougher runs, an opposed order at +0.6 meV per Mn or V atom has a gap in r²SCAN+U that is 0.23 eV wider than parallel spins'. The list leaves out further states, from +0.1 up.", "The electrons with a U may settle in several states, and this is the lowest that a search found in this cell. The orbitals with a U have less symmetry than the starting structure, and the atoms were free to follow. A run that starts from free atoms' orbitals, with high parallel spins, ends instead in a metal. That lies 34 meV per atom above the lowest state that a search of the orbitals finds, with both on a starting guess that a learned potential had relaxed and DFT hadn't."]}}